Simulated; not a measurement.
{"formula": "C12H24HgI2O6", "space_group": "C2/m", "property": "orbital make-up of the electronic states", "method": {"name": "r²SCAN+rVV10, with Löwdin's projections of the states", "program": "our DFT code", "known_error": "In our tests on 61 crystals, our DFT code and VASP agreed within 0.05 eV on a centre and 1 point on a share nine times in ten, but another choice of orbitals often changes a share by 10 to 60% of itself, and typically moves a centre by 0.1 eV, or by 0.3 for an early metal's d and 0.7 for a metal's p."}, "notes": ["Our DFT code projects the states on free atoms' orbitals, made orthogonal by Löwdin's method, and our own script averages over energy, so counts and shares are approximate.", "A shell's centre is the mean energy of the middle 80% of its filled states, over all its element's atoms, and its marks are the means around their 10% and 90% points. Its count includes its share of the bonds, so a formally empty shell has one too.", "What a shell has below the lowest energy that is counted, as in the 2s bands of N, O and F, is left out, so its count can be short.", "Energies are from the valence-band top, and states are counted down to −12 eV, or −17 for Hg 5d. A shell may have gaps between its marks, so its centre is a mean and needn't be a level. Weight in a distant band can pull a mark far out, and the centre too.", "The shares of the highest filled and the lowest empty state are means over any states that are degenerate with them. Those within 0.3 eV can differ, since a flatter band nearby can outweigh that state.", "These states are calculated without spin–orbit coupling, which would split Hg 5d and I 5p.", "The remaining notes are on the crystal's structure and ground state.", "In a crystal of molecules, the gap in r²SCAN+rVV10 was typically 35 to 45% narrower than by G₀W₀ in our tests.", "With spin–orbit coupling a gap in r²SCAN+rVV10 is usually too narrow, so it needn't be nearer the real one than the gap without."], "caution": "Some of these results are doubtful; see the notes after them.", "values": {"filled_shells": {"Hg 5d": {"electrons_per_atom": 9.9, "centre_eV": -5.18, "lower_mark_eV": -5.7, "upper_mark_eV": -4.1}, "H 1s": {"electrons_per_atom": 0.7, "centre_eV": -5.06, "lower_mark_eV": -9.9, "upper_mark_eV": -1.1}, "C 2p": {"electrons_per_atom": 2.7, "centre_eV": -5.34, "lower_mark_eV": -8.6, "upper_mark_eV": -2.5}, "O 2p": {"electrons_per_atom": 4.4, "centre_eV": -3.63, "lower_mark_eV": -8.4, "upper_mark_eV": -0.5}, "I 5p": {"electrons_per_atom": 5.5, "centre_eV": -0.55, "lower_mark_eV": -2.5, "upper_mark_eV": -0.1}}, "shares_within_0.3_eV_of_the_valence_band_top_percent": {"I 5p": 80, "O 2p": 11, "C 2p": 3, "H 1s": 3, "Hg 5d": 2, "the rest": 2}, "shares_within_0.3_eV_of_the_conduction_band_bottom_percent": {"I 5p": 37, "O 2p": 3, "C 2p": 2, "Hg 5d": 2, "H 1s": 1, "the rest": 56}, "shares_of_the_highest_filled_state_percent": {"I 5p": 81, "O 2p": 10, "Hg 5d": 2, "C 2p": 2, "H 1s": 2, "the rest": 3}, "shares_of_the_lowest_empty_state_percent": {"I 5p": 36, "O 2p": 2, "Hg 5d": 2, "H 1s": 2, "C 2p": 1, "the rest": 57}}, "structure": {"cell": {"a": 12.789, "b": 11.239, "c": 8.984, "beta": 135.34}, "sites": [["Hg", "2a", 0, 0, 0], ["H", "8j", 0.0257, 0.3932, 0.6715], ["H", "8j", 0.1078, 0.3064, 0.2406], ["H", "8j", 0.131, 0.4014, 0.1079], ["H", "8j", 0.1437, 0.2081, 0.7357], ["H", "8j", 0.171, 0.2953, 0.6], ["H", "8j", 0.2, 0.397, 0.942], ["C", "8j", 0.0827, 0.3165, 0.0961], ["C", "8j", 0.1468, 0.3958, 0.7782], ["C", "8j", 0.1986, 0.2879, 0.7468], ["O", "4i", 0.3139, 0, 0.2622], ["O", "8j", 0.1447, 0.2212, 0.0769], ["I", "4i", 0.0761, 0, 0.362]], "relaxed_in": "r²SCAN+rVV10", "starting_structure": "a measured one from the Crystallography Open Database"}, "ground_state": {"method": "r²SCAN+rVV10", "program": "our DFT code", "energy_above_hull_meV_per_atom": 194, "magnetic_order": "none"}, "notes_on_the_results": {"notes": ["The rest of the states lies in shells that aren't named, such as most elements' outer s, or in no orbital, as between the atoms. At the conduction-band bottom it is so large that the named shells are a poor description. Most metals' empty p shells aren't projected on, so their neighbours' counts and shares take in part of that weight.", "The remaining notes are on the crystal's structure and ground state.", "Its volume ends 6% smaller than in the measured structure from which it began. The calculation leaves out thermal and zero-point expansion."]}, "run_times": {"this_property": ["Our DFT code, r²SCAN+rVV10 single point with density of states (45 atoms, 4×4×4 k-mesh, 9×9×9 k-mesh for the density of states): 73 s on 16 vCPUs (AMD EPYC)."]}}